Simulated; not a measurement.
{"formula": "Nb2Mn3Ir", "space_group": "P6_3/mmc", "property": "magnetic moments under pressure", "method": {"name": "r²SCAN, from cells of slightly less and more volume with the shape and atoms relaxed, at 0 K", "program": "dft", "known_error": "In our tests of r²SCAN on three strongly magnetic metals, the net moment's fall with pressure was within 12% of the measured one in two of them, but three times too small in YFe₂, and in 29 crystals whose d ln m/d ln V was 1 or more, another meta-GGA found no magnetic order in half, and typically differed by a factor of two in the rest."}, "notes": ["r²SCAN can give V, Cr or Mn moments that are too large, or that the real metal lacks, and may then make it far too soft. In one test, on ten metals in which a third or more of the atoms were of those elements and had at least 1 μB, three bulk moduli were 24 to 43% below the measured ones, and the rest within 18%.", "The values leave out spin–orbit coupling.", "The remaining notes are on the crystal's structure and ground state.", "r²SCAN can give a metal moments that are too large, or that the real one lacks, and can choose the wrong order.", "r²SCAN's large moments on Mn made several metals' volumes over 5% too large in our tests."], "caution": "The crystal's structure or ground state is in some doubt; see the notes after the results.", "values": {"log_moment_slope_with_log_volume": 1.44, "hydrostatic_bulk_modulus_GPa": 163}, "structure": {"cell": {"a": 4.997, "c": 8.251}, "sites": [["Nb", "4f", "1/3", "2/3", 0.0648], ["Mn", "6h", 0.8286, 0.6572, 0.25], ["Ir", "2a", 0, 0, 0]], "relaxed_in": "r²SCAN", "starting_structure": "a calculated one, made by putting other elements into a structure from the Materials Project or the Crystallography Open Database and relaxing it with the learned potential PET-OMat"}, "ground_state": {"method": "r²SCAN", "program": "dft", "energy_above_hull_meV_per_atom": 5, "magnetic_order": "antiferromagnetic"}, "notes_on_the_results": {"notes": ["With 2% less and more volume (steps of 0.02 in ln V), and the shape and atoms relaxed, in the same magnetic order, the pressure changes by +3.41 and −3.13 GPa, which is a bulk modulus of 163 GPa. Each 1% of volume changes a by 0.36% and c by 0.28%.", "The integral of the spin density's size, which is 1.75 μB per atom, changes by −2.97% when squeezed and by +2.81% when stretched, so d ln m/d ln V is 1.44.", "The remaining notes are on the crystal's structure and ground state.", "In its magnetic order, a distortion strains the crystal by up to 1.4% and shifts atoms by up to 0.09 Å, which is averaged out in the structure that is given."]}, "run_times": {"this_property": ["r²SCAN relaxation in a fixed cell, 7 runs (24 atoms, 250 k-points, spin-polarised): from 74 s (2 steps) to 2.5 min (5 steps) on 16 vCPUs (AMD EPYC), summing to 13 min."]}}